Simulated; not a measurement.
{"formula": "K3NaAg2Sb2", "space_group": "Pm", "property": "Bader charges", "method": {"name": "r²SCAN+rVV10, with Bader's analysis of the density", "program": "our DFT code", "known_error": "In our tests on over 100 crystals, our DFT code's and VASP's mean charges of an element differed by 0.01 e in the median, and by about 0.3 e at most, in perchlorates, where our DFT code's match a calculation with all the electrons."}, "notes": ["A Bader charge is not an oxidation state: in a salt it's usually smaller, and in an alloy it also counts how the atoms share the space.", "Our own script averages the atoms' charges, and gives any maximum of the density on a bond between two like atoms of a non-metal or metalloid to those atoms.", "The values leave out spin–orbit coupling.", "The remaining notes are on the crystal's structure and ground state.", "The gap in r²SCAN+rVV10 is typically 20 to 30% too narrow, by our tests."], "structure": {"cell": {"a": 6.313, "b": 6.03, "c": 6.78, "beta": 102.11}, "sites": [["K", "1a", 0, 0, 0], ["K", "1a", 0.3673, 0, 0.6694], ["K", "1b", 0.0905, 0.5, 0.358], ["Na", "1b", 0.7301, 0.5, 0.6848], ["Ag", "2c", 0.5457, 0.248, 0.189], ["Sb", "1a", 0.8155, 0, 0.4635], ["Sb", "1b", 0.2978, 0.5, 0.9027]], "relaxed_in": "r²SCAN+rVV10", "starting_structure": "a calculated one from the Open Quantum Materials Database"}, "values": {"mean_charges_e": {"K": 0.74, "Na": 0.81, "Ag": -0.34, "Sb": -1.18}, "mean_basin_volumes_Å3": {"K": 23.3, "Na": 12.6, "Ag": 32.7, "Sb": 52.2}}, "ground_state": {"method": "r²SCAN+rVV10", "program": "our DFT code", "energy_above_hull_meV_per_atom": 15, "magnetic_order": "none"}, "run_times": {"this_property": ["Our DFT code, r²SCAN+rVV10 single point with Bader charges (8 atoms, 150 k-points): 42 s on 4 vCPUs (Intel Xeon)."]}}